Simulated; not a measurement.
{"property": "capture of carriers at a defect's level", "host": "crystalline InGaZnO₄, with Ga and Zn ordered in rows", "formula": "InGaZnO4", "space_group": "P2/m", "defect": "a vacancy of Ga next to a vacancy of O", "symbol": "v_Ga–v_O", "level": "(+2/+1)", "lies_on": "site 3 of O's 4 kinds (2 Ga and 2 Zn at a mean 2.03 Å in the crystal)", "method": "Every value is calculated by DFT, and not measured, in our plane-wave PAW DFT code. Each is under its method's name: the screened hybrid HSE06; DD-r²SCAN, which is r²SCAN with a share of 1/ε∞ = 0.247 of unscreened exact exchange; the middle-range hybrid HISS; or plain r²SCAN, whose gap is too narrow. The cell has 168 sites, on r²SCAN's lattice, with one mean-value k-point and smooth cutoffs centred on 510 eV (HSE06 and HISS) and 540 eV (DD-r²SCAN and r²SCAN). Each charge's start came from a search of many sites, shapes and spins in r²SCAN and HSE06, on an earlier build. HSE06 relaxed those starts. To find two states that a downhill path joins, one charge's structure is then given the other charge and relaxed. Each method relaxed both states at those spins, and followed each along the line through the minima, with closed shells kept unpolarised. Lower electronic states were searched for at both minima's structures, and not at the other points. The points take a looser SCF tolerance than the default, which moved a test's energy by under 0.2 meV. Where the carrier leaves its orbital on the defect, the difference of the two curves is extended as a straight line. Levels have Kumagai and Oba's correction (Phys. Rev. B 89, 195205), and count from that method's own band edges. The ions beyond the cell are added, as a second vibration that a point charge displaces, to the relaxation energies, Huang–Rhys factors, light, barriers and cross-sections. Cross-sections follow Alkauskas, Yan and Van de Walle (Phys. Rev. B 90, 075202), on each method's anharmonic curves. All take HSE06's electron–phonon coupling with the bands within 26 meV of the edge, uncorrected for the cell's charge, and a point charge's Sommerfeld factor at HSE06's harmonic mean mass. That analysis is by our own code. There is no spin–orbit coupling, dispersion term, vibrational entropy or narrowing of the gap by vibrations.", "lab_check": {"result": "This kind missed most of the marks that were set before it was compared with measurements. Only its levels passed. The figures are HSE06's, mostly for Si, Ge and GaN, and no gate oxide or silicon nitride was checked.", "levels": "Passed in HSE06 and DD-r²SCAN, and missed in the other two. 55 of 57 were found, and missed by 0.13 eV on average (10% of the gap), and by up to 0.67. DD-r²SCAN's missed by 0.13, HISS's by 0.18 and r²SCAN's by 0.28. Differences within a host missed by 0.14 eV, which is 90% of their mean size, though those over 0.2 eV had the right sign in 93% of pairs. The only three in oxides (Ga₂O₃ and ZnO) were all about 0.4 eV too shallow (34 to 71% of their depth). HSE06's gaps of GaN and AlN are 8% too narrow, and the other hybrids' 5 to 16% too wide. Oxides' gaps may be further off.", "relaxation_energies": "Missed. 20 were too large by 0.17 eV on average (53% of the measured mean), as an offset and not a factor, and the other hybrids' were larger still. In GaN about 0.07 eV of that comes from how the measured ones are defined. Changes within a host were good to 28%, and those over 0.1 eV had the right sign in 96% of pairs. Ten phonon energies were 37% too low, largely as they leave out the ions beyond the cell.", "light": "Missed. All 16 energies were too low, by 0.45 eV on average (17%; DD-r²SCAN's missed by 12% and HISS's by 11%) and by up to 1.3 in ZnO, though changes over 0.2 eV within a host all had the right sign. Ten widths in GaN were within 11% on average, but their order was unreliable.", "cross_sections": "Missed badly. 30 of 44 got a value. The 16 that release under three times their relaxation energy were off by a median factor of 10, and by up to 10⁵. The other 14 were off by a median factor of about 6,000, and by up to 10¹⁰ or more, nearly all too low, as were all 7 at attractive centres.", "barriers": "Missed. The cross-sections' own had a value for only 11, which missed by 0.02 eV on average, or as much as their size. Of the 16 classical barriers on the curves, 8 were under 0.1 eV, and the rest were 0.12 to 2.3 eV. So a high barrier or a small cross-section here doesn't show that the real capture is slow."}, "known_error": "A random sample, of 69 levels of 25 defects, was repeated in HSE06 in a cell about twice as large, at one k-point. In gaps over 2 eV the levels moved by 0.3% of the gap on average, the relaxation energies by 1.5% of their mean and the barriers by 5% of theirs. In narrower gaps those were 1.3%, 7% and 27%, the last mostly in a few cases. Cross-sections typically moved under twofold, but at worst by over 10⁵ (in Ge). By the later, fuller set of those repeats, about one in nine distances between the minima, and one in seven Huang–Rhys factors, moved by 10% or more. Searching 26 crossings in all coordinates changed their barriers by about 20% of their mean, and lowered 5 by over 0.1 eV. In a small cell, VASP's HSE06 repeated 172 sums of the two relaxation energies to 0.3% of their mean in the wider gaps, and to 0.5% in the narrower. In one more it ended in another electronic state, and was 55% higher. A barrier that rests on an extended curve is rough. Searching 61 defects again, with three times the random moves, found a lower state at 7 of their 183 stable charges (4%).", "definitions": "Q is the mass-weighted distance along the straight line from the higher charge's minimum (x = 0) to the lower's (x = 1). A charge's relaxation energy is its energy at the other's structure above its own minimum. Its phonon energy is from the cell's curvature along Q about that minimum, and its Huang–Rhys factor counts the phonons in its relaxation. A barrier on the curves is the least classical energy at which the two states meet, with the carrier at its band's edge. Tunnelling or a crossing off the line can make a real activation energy far lower, and a repulsive centre's field adds to it. Marcus's is (released − λ)²/4λ, for the mean relaxation energy λ, where the two are within twofold. A capture is inverted if it releases more than the final charge's relaxation energy. Light's energies are vertical ones, between the level and that band's edge. They're given where they lie in the gap and both charges keep the carrier on the defect, and don't show that it glows. A width is at half height, for a Gaussian. It takes one vibration along the line for all those in the cell, and so is narrower than they would give wherever soft and stiff ones both take part. A cross-section is for direct capture by many phonons alone, into one final structure, and is the coefficient over √(3kT/m), with the density-of-states mass. It leaves out capture through excited or hydrogen-like states, other vibrations, Auger capture and light, so a real one can be far larger. The carrier is taken to be in its band, though many oxides trap holes by themselves. A host's atom between the sites, with an empty site beside it, has sometimes just swung aside by about 1 Å, with its bonds whole. A small v is a vacancy.", "notes_with_values_in_HSE06_unless_they_name_another_method": ["Some of these results are doubtful; see the notes after them."], "band_gap_eV": {"HSE06": 3.02, "DD-r²SCAN": 4.08, "HISS": 4.04, "r²SCAN": 1.79}, "level_above_valence_band_eV": {"HSE06": 3.03, "DD-r²SCAN": 3.62, "HISS": 3.76, "r²SCAN": 1.99}, "distance_between_the_minima_u½Å": {"HSE06": 4.22, "DD-r²SCAN": 4.98, "HISS": 4.71, "r²SCAN": 4.03}, "longest_move_of_an_atom_Å": {"HSE06": 0.31, "DD-r²SCAN": 0.39, "HISS": 0.37, "r²SCAN": 0.29}, "part_of_each_relaxation_energy_from_ions_beyond_the_cell_eV": 0.26, "states": [{"charge": 2, "net_spin_μB": 1, "structure_in_HSE06": "One O lies between the sites, with 1 O at 1.30 Å. A 4-fold site of O is empty, 1.77 Å from the O. A 5-fold site of Ga is empty, 1.18 Å from the O. A 4-fold site of O is empty, 1.77 Å from the O. Of the host's other atoms, these have drawn apart: O–In from 2.21 to 2.95 Å.", "relaxation_energy_eV": {"HSE06": 1.35, "DD-r²SCAN": 1.52, "HISS": 1.61, "r²SCAN": 1.13}, "phonon_energy_meV": {"HSE06": 23, "DD-r²SCAN": 21, "HISS": 23, "r²SCAN": 22}, "Huang_Rhys_factor": {"HSE06": 52.0, "DD-r²SCAN": 64.0, "HISS": 64.0, "r²SCAN": 44.0}}, {"charge": 1, "net_spin_μB": 2, "structure_in_HSE06": "One O lies between the sites, with 1 O at 1.31 Å. A 4-fold site of O is empty, 1.97 Å from the O. A 5-fold site of Ga is empty, 1.02 Å from the O. A 4-fold site of O is empty, 1.64 Å from the O.", "relaxation_is_a_rough_one_from_an_extended_curve_in": "HSE06, DD-r²SCAN, HISS and r²SCAN", "relaxation_energy_eV": {"HSE06": 1.13, "DD-r²SCAN": 1.12, "HISS": 1.19, "r²SCAN": 0.88}, "phonon_energy_meV": {"HSE06": 19, "DD-r²SCAN": 20, "HISS": 21, "r²SCAN": 16}, "Huang_Rhys_factor": {"HSE06": 49.0, "DD-r²SCAN": 48.0, "HISS": 47.0, "r²SCAN": 42.0}}], "electron_capture": {"reaction": "v_Ga–v_O(+2) + e⁻ → v_Ga–v_O(+1)", "centre": "attractive", "energy_released_eV": {"HSE06": -0.01, "DD-r²SCAN": 0.46, "HISS": 0.28, "r²SCAN": -0.2}, "barrier_rests_on_an_extended_curve_in": "HSE06, DD-r²SCAN, HISS and r²SCAN", "Marcus's_barrier_eV": {"HSE06": 0.32, "DD-r²SCAN": 0.14, "HISS": 0.22, "r²SCAN": 0.36}, "absorbed_light_that_frees_the_carrier_eV": {"HSE06": 1.34, "DD-r²SCAN": 1.98, "HISS": 1.9, "r²SCAN": 0.94}, "doubts_on_the_cross_section": "An attractive centre often captures much faster through its hydrogen-like states.", "direct_multiphonon_cross_section_at_300_K_cm²": {"HSE06": 1.1e-16, "r²SCAN": 1.5e-17}, "in_HSE06": {"coupling_eV_per_u½Å": 0.25, "coupling_taken_at": "v_Ga–v_O(+1)", "Sommerfeld_factor_at_300_K": 14.0, "coefficient_at_300_K_cm³_per_s": 2.5e-09, "cross_section_cm²": {"150 K": 3.6e-20, "450 K": 1.9e-15}, "its_activation_energy_near_300_K_eV": 0.22}}, "hole_capture": {"reaction": "v_Ga–v_O(+1) + h⁺ → v_Ga–v_O(+2)", "centre": "repulsive", "energy_released_eV": {"HSE06": 3.03, "DD-r²SCAN": 3.62, "HISS": 3.76, "r²SCAN": 1.99}, "Marcus's_barrier_eV": {"HSE06": 0.65, "DD-r²SCAN": 1.0, "HISS": 0.99, "r²SCAN": 0.24}, "emitted_light_eV": {"HSE06": 1.68, "DD-r²SCAN": 2.1, "HISS": 2.15, "r²SCAN": 0.86}, "its_width_at_0_K_eV": {"HSE06": 0.51, "DD-r²SCAN": 0.5, "HISS": 0.53, "r²SCAN": 0.48}, "direct_multiphonon_cross_section_at_300_K_cm²": {"HSE06": "under 1e-24", "r²SCAN": 9.9e-22}, "in_HSE06": {"coupling_eV_per_u½Å": 0.0047, "coupling_taken_at": "v_Ga–v_O(+1)", "Sommerfeld_factor_at_300_K": 0.00055}}, "agreement_between_methods": {"the_level_lies": {"outside the gap": "HSE06 and r²SCAN", "in the gap's upper half": "DD-r²SCAN and HISS"}, "the_lower_barrier_on_the_curves_is": {"the electron's": "HSE06, DD-r²SCAN and HISS", "the hole's": "r²SCAN"}, "the_electron's_capture_is": {"not inverted": "HSE06, DD-r²SCAN, HISS and r²SCAN"}, "the_hole's_capture_is": {"inverted": "HSE06, DD-r²SCAN, HISS and r²SCAN"}, "range_of_λ_among_the_hybrids_as_percent_of_its_mean": 12}, "atoms_in_HSE06": {"orbital_that_takes_the_carrier": "By Löwdin's projections at x = 0.75 and one k-point, which can make like atoms differ, it has 33% on Ga1 (mostly p), 11% on Zn3 (mostly s) and 5% on O5 (mostly p), and 10% on the half of the atoms that is furthest from the defect.", "bonds_and_near_distances_that_change_most_Å_from_+2_to_+1": ["Zn3–Ga1 3.775 → 3.220", "Zn4–Ga1 3.476 → 3.264", "Zn4–Zn3 3.437 → 3.258", "Ga1–O5 1.975 → 2.095", "O8–Ga1 1.858 → 1.942", "O8–In1 2.335 → 2.255", "Zn5–O5 2.092 → 2.012", "O10–Zn3 1.909 → 1.986", "Ga1–O9 1.837 → 1.910"], "columns": "atom | place at x = 0, in Å from the defect's middle | move to x = 1, in Å | moments at x = 0 and 1, in μB | Bader charges likewise", "nearest_atoms": ["O1 | 0.29 -0.15 0.48 | -0.12 0.28 0.07 | 0.56 0.63 | -0.30 -0.27", "O2 | -0.24 0.15 1.63 | -0.08 0.12 0.12 | 0.36 0.33 | -0.50 -0.54", "Zn1 | 2.76 0.30 0.11 | -0.01 -0.04 0.01 | 0.01 0.01 | 1.35 1.34", "O3 | -2.44 1.47 -0.31 | -0.01 -0.01 0.00 | 0.00 0.00 | -1.30 -1.31", "Ga1 | 1.22 -2.61 0.05 | -0.29 0.05 -0.03 | 0.00 0.31 | 1.95 1.57", "Zn2 | 0.98 3.46 0.08 | 0.00 -0.03 0.01 | 0.00 0.00 | 1.33 1.33", "Zn3 | -2.55 -2.62 0.07 | 0.26 0.07 -0.02 | 0.00 0.18 | 1.32 1.19", "O4 | -0.55 0.37 -2.25 | 0.00 -0.01 -0.01 | 0.01 0.01 | -1.30 -1.30", "Ga2 | 0.94 1.29 -2.63 | 0.00 -0.01 0.00 | 0.00 0.00 | 1.95 1.95", "Zn4 | -0.72 -1.49 -2.61 | 0.01 -0.02 0.00 | 0.00 0.03 | 1.33 1.32", "O5 | 0.91 -2.41 -1.89 | 0.03 -0.05 -0.18 | 0.00 0.06 | -1.32 -1.32", "O6 | 2.48 0.38 -2.01 | 0.00 -0.01 -0.01 | 0.00 0.00 | -1.33 -1.33", "O7 | 0.94 3.09 -2.05 | 0.00 -0.01 0.00 | 0.00 0.00 | -1.33 -1.33", "O8 | 0.95 -2.52 1.89 | 0.01 0.02 0.07 | 0.00 0.06 | -1.31 -1.31", "O9 | 2.74 -1.62 -0.25 | -0.16 -0.03 -0.01 | 0.01 0.02 | -1.33 -1.33", "O10 | -4.08 -1.54 -0.31 | 0.08 -0.05 0.01 | 0.00 0.00 | -1.33 -1.34", "In1 | 2.69 -1.53 3.09 | -0.02 -0.01 -0.02 | 0.00 0.01 | 1.98 1.97", "Zn5 | 0.97 -4.41 -2.50 | 0.00 -0.01 -0.02 | 0.00 0.01 | 1.36 1.36"]}, "curves_in_HSE06": {"columns": "x | Q in u½Å | the cell's energy in eV above its own minimum, of v_Ga–v_O(+2) | of v_Ga–v_O(+1). Brackets mark a point that the curve leaves out, as one charge's electrons are changing their state there or before it, and a dash one that wasn't obtained.", "points": ["-1.56 | -6.57 | 2.602 | (2.769)", "-1.14 | -4.81 | 1.399 | (1.586)", "-0.74 | -3.14 | 0.598 | (0.799)", "-0.36 | -1.51 | 0.139 | (0.343)", "0.00 | 0.00 | 0.000 | (0.176)", "0.25 | 1.06 | 0.069 | (0.158)", "0.50 | 2.11 | 0.274 | (0.121)", "0.75 | 3.17 | 0.616 | 0.042", "1.00 | 4.22 | 1.087 | 0.000", "1.48 | 6.27 | 2.338 | 0.224", "1.78 | 7.52 | 3.280 | 0.612", "2.16 | 9.11 | 4.402 | 1.406", "2.55 | 10.76 | 5.633 | 2.615"]}, "host_crystal": {"primitive_cell_Å": ["6.6346 0.0248 0.0275", "-1.6479 2.8543 0.0000", "1.6985 0.9806 8.6074"], "supercell_matrix": [[-2, -3, 1], [0, 3, -1], [-1, -3, -1]], "nearest_image_Å": 13.2, "means_over_directions_in_r²SCAN": {"optical_permittivity": 4.05, "static_permittivity": 11.9, "mean_longitudinal_optical_phonon_meV": 70}, "masses_of_one_band_and_valley_in_HSE06": {"electron": {"density_of_states": 0.25, "harmonic_mean": 0.25}, "hole": {"density_of_states": 2.1, "harmonic_mean": 1.7}}}, "notes_on_the_results": {"notes_with_values_in_HSE06_unless_they_name_another_method": ["This v_Ga–v_O(+1) lies 1.81 eV above the lowest that was found at that charge, which lies on site 1 of O's 4 kinds (2 Ga and 2 Zn at a mean 1.99 Å in the crystal). The level between the two charges' lowest states, which needs a change of site, is at 1.22 eV from the valence band's edge.", "v_Ga–v_O(+1) is never the lowest charge (a negative U), by at least 0.17 eV: +2 and 0 are equal at 1.05 eV from the valence band's edge, though their lowest states and its own aren't all on one kind of site.", "At its own structure v_Ga–v_O(+1) has a lower electronic state than the one whose values are given: by 0.16 eV in r²SCAN (net spin 0 μB).", "In HSE06 and r²SCAN the level lies outside the gap, so one of the two charges would give up its carrier to a band.", "In DD-r²SCAN and HISS an atom ended over 0.25 Å from its start, so the values are for another structure than HSE06's."]}, "run_times": ["HSE06 relaxation and search for lower electronic states in our DFT code, 4 runs (166 atoms): 28 to 59 s each on one H200.", "HSE06 in our DFT code: both charges' relaxations, the points of both curves, and the searches for lower electronic states (166 atoms): 287 s on one H200.", "HSE06 relaxation of the perfect supercell, and band edges in the primitive cell, in our DFT code (168 atoms): 20 s on one H200.", "HSE06 electron–phonon couplings with the band edges in our DFT code (166 atoms): 118 s on one H100.", "DD-r²SCAN in our DFT code: both charges' relaxations, the points of both curves, and the searches for lower electronic states (166 atoms): 527 s on one H100.", "DD-r²SCAN relaxation of the perfect supercell, and band edges in the primitive cell, in our DFT code (168 atoms): 27 s on one H200.", "HISS in our DFT code: both charges' relaxations, the points of both curves, and the searches for lower electronic states (166 atoms): 511 s on one H100.", "HISS relaxation of the perfect supercell, and band edges in the primitive cell, in our DFT code (168 atoms): 41 s on one H200.", "r²SCAN in our DFT code: both charges' relaxations, the points of both curves, and the searches for lower electronic states (166 atoms): 6,983 s on 32 vCPUs (Intel Xeon).", "r²SCAN relaxation of the perfect supercell, and band edges in the primitive cell, in our DFT code (168 atoms): 18 s on 32 vCPUs (AMD EPYC)."]}